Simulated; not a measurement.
{"material": "amorphous Ti₈₆Te₁₄ oxide", "family": "optical oxide films and glasses", "design": {"base": "Ti", "second": "Te", "second_percent": 14, "third": null, "third_percent": 0, "fourth": null, "fourth_percent": 0}, "nominal_atomic_percent": {"O": 66.67, "Te": 4.67, "Ti": 28.67}, "method": "One cell of this glass, which learned potentials quenched from the melt and DFT then relaxed. One cell's values scatter about the glass's. Springs kept the hot anions from pairing. So fast a quench leaves more disorder than a real glass has, and the composition may really crystallise or unmix. VASP then calculated the cells in r²SCAN+rVV10 at one k-point, without spin. A cell counts as relaxed if no force is over 0.15 eV/Å. A learned potential proposes how the ions follow a strain or a field, and directions in which it slides are pinned. That can leave one cell's modulus a fifth too high. The moduli are Voigt's averages, an upper bound. Neighbours are counted within 1.32 times the cation's usual distance to its three nearest anions, and their means are over the cations. The mean bond length averages each kind of bond's median. The formation energy is from the elements' crystals and molecules, whose runs had their own cutoff and k-meshes, with no correction. The electrons' responses are plain r²SCAN's. The spectrum is of independent electrons on a finer mesh, with the empty bands raised by HSE06's shift. Tauc's line is fitted where α is 30,000 to 200,000 per cm, and no gap is given where it ends well below the cells' lowest transitions. The index is at 633 nm, from ε∞ in a finite field, with that spectrum's dispersion.", "check_against_measurements": {"summary": "Against measurements on dense films and bulk glasses of oxides and oxynitrides, this method's mean error, and its root-mean-square error in a change, were: density 1% low and 5% (45 cases); Young's modulus 18% low and 21% (29 cases); index 1% high and 3% (34 cases); dielectric constant κ 3% low and 37% (76 cases); Tauc gap 13% low and 23% (31 cases, and 1 with no value). Over amorphous materials of all sorts, they were 1% high and 2% for 50 bond lengths, and 1% high and 13% for 53 coordination numbers. No formation energy or thermal conductivity was compared.", "properties": {"density": {"bar": "met", "least_change_taken_as_resolved": "12%"}, "Young's modulus": {"bar": "missed, with an error in a change of 21% (23% among films), against a bar of 11% and 64% for predicting no change", "least_change_taken_as_resolved": "26%"}, "refractive index": {"bar": "missed, with an error in a change of 4.1% among films, against a bar of 3.5% and 19% for predicting no change", "least_change_taken_as_resolved": "7%"}, "dielectric constant κ": {"bar": "missed, with an error in a change of 37% (45% among films), against a bar of 15% and 90% for predicting no change", "least_change_taken_as_resolved": "57%"}, "Tauc gap": {"bar": "missed, with an error in a change of 23%, against a bar of 9% and 39% for predicting no change", "least_change_taken_as_resolved": "26%"}, "mean bond length": {"bar": "missed, with an error in a change of 2.7% among films, against a bar of 2% and 22% for predicting no change", "least_change_taken_as_resolved": "4%"}, "mean coordination number": {"bar": "missed, with an error in a change of 13% (15% among films), against a bar of 10% and 69% for predicting no change", "least_change_taken_as_resolved": "17%"}}}, "atoms_in_the_cell": {"O": 68, "Te": 5, "Ti": 29}, "density_g_per_cm3": 4.279, "youngs_modulus_gpa": 110.088, "mean_coordination": 5.471, "mean_bond_length_angstrom": 1.949, "formation_energy_ev_per_atom": -2.978, "static_dielectric_constant": 26.849, "refractive_index": 2.408, "tauc_gap_ev": 3.66, "bulk_modulus_gpa": 100.991, "shear_modulus_gpa": 41.753, "electronic_dielectric_constant": 5.434, "hse06_gap_between_levels_at_gamma_ev": 3.694, "failures": [], "structure_from_the_learned_potential": {"cubic_cell_side_angstrom": 10.62, "positions_angstrom": {"O": [[0.089, 6.09, 2.196], [2.688, 2.415, 4.383], [5.7, 8.232, 7.292], [8.665, 0.893, 5.342], [6.117, 7.796, 4.615], [8.258, 0.007, 10.125], [3.561, 9.89, 0.931], [7.941, 9.994, 7.578], [7.149, 9.494, 1.755], [6.742, 5.754, 7.323], [1.905, 8.821, 6.557], [10.551, 3.198, 1.272], [3.869, 7.693, 5.395], [2.962, 6.589, 2.741], [0.95, 5.859, 7.017], [8.386, 4.451, 2.315], [5.338, 5.105, 5.043], [6.622, 3.082, 6.498], [0.705, 3.814, 9.026], [2.586, 5.19, 5.12], [7.249, 2.548, 3.862], [0.048, 9.45, 3.313], [6.299, 5.932, 2.633], [8.166, 7.834, 9.022], [9.597, 8.612, 0.719], [8.865, 6.984, 6.489], [2.741, 9.215, 3.596], [4.981, 8.756, 2.571], [1.355, 8.364, 1.19], [3.08, 2.475, 1.628], [10.458, 2.547, 3.821], [6.009, 9.432, 10.082], [0.047, 8.851, 8.434], [1.461, 0.052, 9.865], [4.758, 1.255, 0.206], [9.039, 4.837, 8.034], [3.99, 6.02, 7.141], [1.497, 0.697, 1.853], [1.088, 0.589, 5.151], [10.022, 8.947, 5.69], [3.734, 7.204, 0.367], [6.617, 5.222, 9.887], [9.521, 0.665, 1.701], [1.191, 2.743, 6.847], [5.434, 0.811, 7.67], [8.969, 5.831, 0.036], [6.106, 10.4, 4.759], [4.007, 2.768, 6.503], [4.804, 3.393, 3.454], [7.792, 5.051, 4.788], [8.489, 7.631, 3.536], [3.458, 4.889, 9.474], [10.341, 5.371, 4.488], [5.737, 0.941, 2.417], [1.072, 6.079, 10.202], [10.14, 0.964, 7.468], [2.161, 0.554, 7.611], [1.097, 7.372, 4.729], [6.186, 3.731, 1.353], [2.478, 7.43, 8.477], [7.09, 7.28, 0.905], [3.735, 10.556, 5.494], [7.416, 2.228, 8.77], [2.473, 2.345, 9.722], [3.761, 9.527, 8.771], [9.48, 3.409, 6.173], [1.48, 4.176, 2.843], [9.993, 1.752, 9.686]], "Te": [[9.078, 2.157, 0.677], [5.625, 2.627, 8.053], [1.884, 4.335, 10.468], [4.141, 6.693, 9.18], [7.463, 0.658, 3.801]], "Ti": [[10.187, 1.717, 5.693], [9.226, 8.649, 7.37], [10.477, 6.881, 0.649], [7.287, 5.414, 0.982], [5.401, 10.199, 1.119], [5.495, 6.805, 6.09], [9.66, 7.222, 4.886], [10.052, 4.278, 3.049], [5.445, 9.691, 8.313], [7.91, 6.02, 8.877], [4.573, 9.166, 4.448], [0.161, 4.333, 7.305], [3.926, 3.925, 5.041], [2.78, 0.917, 0.386], [1.882, 9.374, 8.392], [8.547, 0.816, 8.516], [7.87, 8.906, 0.067], [3.086, 8.161, 1.784], [6.561, 4.294, 3.573], [7.849, 4.444, 6.437], [2.417, 6.928, 6.504], [1.047, 1.742, 8.599], [1.281, 9.365, 4.766], [0.207, 9.877, 1.654], [2.783, 1.295, 6.002], [4.975, 2.49, 1.739], [1.574, 2.326, 2.965], [1.646, 5.881, 3.663], [6.823, 7.774, 2.805]]}}, "structure_relaxed_by_dft": {"cubic_cell_side_angstrom": 10.652, "positions_angstrom": {"O": [[0.103, 6.094, 2.144], [2.642, 2.463, 4.394], [5.755, 8.257, 7.285], [8.607, 0.922, 5.393], [6.123, 7.843, 4.592], [8.294, 0.039, 10.268], [3.574, 9.913, 0.912], [7.973, 10.047, 7.695], [7.149, 9.514, 1.743], [6.814, 5.824, 7.296], [1.924, 8.834, 6.625], [10.621, 3.102, 1.389], [3.887, 7.739, 5.409], [2.955, 6.605, 2.717], [1.005, 5.832, 7.042], [8.421, 4.443, 2.272], [5.38, 5.112, 5.03], [6.662, 3.119, 6.555], [0.66, 3.781, 9.085], [2.633, 5.232, 5.107], [7.259, 2.515, 3.819], [0.138, 9.327, 3.402], [6.356, 5.929, 2.625], [8.212, 7.862, 9.052], [9.613, 8.631, 0.776], [8.954, 7.102, 6.427], [2.779, 9.205, 3.508], [5.001, 8.752, 2.534], [1.361, 8.384, 1.144], [3.062, 2.467, 1.671], [10.443, 2.6, 3.898], [6.042, 9.47, 10.09], [0.075, 8.895, 8.477], [1.516, 0.052, 9.878], [4.746, 1.27, 0.197], [9.093, 4.912, 8.029], [4.035, 6.031, 7.134], [1.478, 0.666, 1.871], [1.014, 0.636, 5.142], [10.131, 9.096, 5.763], [3.725, 7.185, 0.312], [6.657, 5.211, 9.891], [9.547, 0.599, 1.869], [1.208, 2.733, 6.876], [5.465, 0.799, 7.614], [8.992, 5.853, 0.018], [5.947, 10.517, 4.802], [4.025, 2.749, 6.481], [4.819, 3.377, 3.46], [7.851, 4.975, 4.747], [8.506, 7.705, 3.536], [3.414, 4.878, 9.447], [10.366, 5.519, 4.468], [5.743, 0.926, 2.397], [1.057, 6.086, 10.176], [10.129, 1.051, 7.539], [2.128, 0.551, 7.62], [1.194, 7.433, 4.802], [6.189, 3.735, 1.359], [2.536, 7.441, 8.495], [7.108, 7.298, 0.887], [3.46, 10.512, 5.418], [7.408, 2.205, 8.829], [2.44, 2.36, 9.799], [3.82, 9.568, 8.749], [9.527, 3.455, 6.201], [1.446, 4.202, 2.924], [10.064, 1.671, 9.839]], "Te": [[9.141, 2.062, 0.794], [5.646, 2.594, 8.056], [1.862, 4.358, 10.483], [4.16, 6.653, 9.177], [7.401, 0.632, 3.864]], "Ti": [[10.149, 1.738, 5.713], [9.308, 8.722, 7.392], [10.514, 6.901, 0.618], [7.314, 5.408, 0.966], [5.413, 10.224, 1.096], [5.524, 6.842, 6.071], [9.768, 7.437, 4.849], [10.05, 4.336, 3.118], [5.518, 9.717, 8.305], [7.949, 6.051, 8.905], [4.545, 9.194, 4.407], [0.179, 4.323, 7.345], [3.95, 3.936, 5.035], [2.771, 0.922, 0.423], [1.948, 9.403, 8.444], [8.586, 0.828, 8.624], [7.909, 8.927, 0.058], [3.104, 8.153, 1.73], [6.568, 4.286, 3.552], [7.886, 4.491, 6.437], [2.432, 6.941, 6.515], [1.036, 1.706, 8.67], [1.474, 9.463, 4.853], [0.208, 9.833, 1.759], [2.702, 1.36, 6.01], [4.968, 2.486, 1.736], [1.505, 2.342, 2.967], [1.65, 5.925, 3.686], [6.839, 7.795, 2.778]]}}, "run_times": ["melt and quench on the learned potential PET-MAD-S 1.6 (with VASP's single points, to correct its pressure), 6 runs (99 to 102 atoms): 6,008 to 8,518 s each on 4 vCPUs (AMD EPYC, Intel Xeon).", "r²SCAN+rVV10 relaxation in VASP, 6 runs (99 to 102 atoms): 580 to 1,631 s each on 16 vCPUs (AMD EPYC, Intel Xeon).", "r²SCAN response to a field in VASP, 4 runs (99 to 102 atoms): 1,293 to 2,056 s each on 16 vCPUs (AMD EPYC, Intel Xeon).", "r²SCAN+rVV10 force constants in VASP, 4 runs (99 to 102 atoms): 550 to 720 s each on 16 vCPUs (AMD EPYC).", "r²SCAN+rVV10 elastic constants in VASP, 6 runs (99 to 102 atoms): 1,005 to 2,178 s each on 16 vCPUs (AMD EPYC, Intel Xeon).", "HSE06 levels in VASP, 4 runs (99 to 102 atoms): 255 to 362 s each on 16 vCPUs (AMD EPYC).", "r²SCAN optical spectrum in VASP, 4 runs (99 to 102 atoms): 636 to 1,373 s each on 16 vCPUs (AMD EPYC)."]}